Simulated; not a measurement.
{"formula": "TiPtSn", "space_group": "F-43m", "property": "band gap", "method": {"name": "HSE06, without phonons or spin–orbit coupling, but for the values that name the coupling", "program": "dft", "known_error": "In our tests on nine compounds of Pd, Pt or Ir without moments, none an oxide, fluoride or chloride, HSE06 missed the measured gap by 0.3 eV on average, either way."}, "notes": ["HSE06's band edges were sought on its k-mesh, at points where the ground state's bands lie at or near their edges, and where its own levels pointed to a narrower gap. So a place that symmetry doesn't fix is usually taken from those bands, and is only rough.", "The change that spin–orbit coupling makes to the gap is from HSE06 made self-consistent with it.", "Coordinates of k are in the reciprocal axes of the conventional cell."], "values": {"band_gap_eV": 1.31, "gap_type": "indirect", "valence_top_at": "Γ", "conduction_bottom_at": "X", "least_direct_gap_eV": 2.18, "least_direct_gap_at": "near k = (0.29, 0.29, 0)", "band_gap_with_spin_orbit_eV": 1.25, "least_direct_gap_with_spin_orbit_eV": 2.05}, "structure": {"cell": {"a": 6.188}, "sites": [["Ti", "4a", 0, 0, 0], ["Pt", "4c", 0.25, 0.25, 0.25], ["Sn", "4b", 0.5, 0.5, 0.5]], "relaxed_in": "r²SCAN", "starting_structure": "a measured one from the Crystallography Open Database"}, "ground_state": {"method": "r²SCAN", "program": "dft", "energy_above_hull_meV_per_atom": 0, "band_gap_eV": 0.98, "band_gap_with_spin_orbit_eV": 0.87, "magnetic_order": "none"}, "run_times": {"this_property": ["HSE06 single point with band energies, 2 runs (3 atoms, bands at 1 k-point): 3 s (4×4×4 k-mesh) and 18 s (6×6×6 k-mesh) on 16 vCPUs (AMD EPYC).", "HSE06+SOC single point with band energies (3 atoms, 4×4×4 k-mesh, bands at 1 k-point): 13 s on 16 vCPUs (AMD EPYC).", "Together these used 9.1 vCPU-minutes."]}}